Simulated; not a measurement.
{"formula": "MgF2", "space_group": "P4_2/mnm", "property": "a dopant's or impurity's charge states, levels and formation energy", "of": {"defect": "interstitial Ru"}, "series": ["Guests between the atoms in MgF2 (P4_2/mnm)", "Ru between the atoms in different crystals"], "results": {"r²SCAN": {"method": {"name": "r²SCAN supercell at one k-point, searched from several starting structures in PBEsol, corrected for its size, and set against HSE06's band edges, with the energies of the states that are stable or nearly so from a larger supercell of 192 atoms", "program": "VASP 6.6.1 for the supercells and the alignment of the band edges, and our DFT code for the host's permittivities, gap in HSE06 and competing phases, with our own scripts for the search, the relaxations and the size correction", "known_error": "As it's run here, against 10 measured levels of interstitials (all in Si or Ge), this method was 0.08 eV off on average, or 7% of the gap (18% at worst), where guessing mid-gap is 27% off. Any that it didn't find in the gap (2) count as at its edge. That passed our mark. As it's run here, against 33 measured levels of 4d and 5d metals on a site (21 in Si or Ge), this method was 0.18 eV off on average, or 14% of the gap (35% at worst), and mostly too high, where guessing mid-gap is 26% off. Any that it didn't find in the gap (5) count as at its edge. That passed our mark. The tests of the method as it's run here weren't blind: the calculation, and our rules for which values count, were refined after results on those cases had been seen, though nothing was fitted to them. Formation energies were checked only for 8 interstitial 3d metals in Si, and were 0.43 eV (16%) from measured ones on average, and mostly too low.", "formation_energies": "They are VASP's, all lowered by 0.19 eV, which is our DFT code's difference from it on single points at a charge of +2, each with its own elements. That is because VASP's PAW files here are lighter. At a charge of +4 the shifted energy still lies about 0.29 eV above our DFT code's."}, "values": {"host_band_gap_in_HSE06_eV": 9.47, "stable_charges": [4, 3, 2, 1, 0, -1, -2], "further_charges_may_be_stable": true, "transition_levels": [{"charges": "+4/+3", "above_valence_band_eV": 1.23, "below_conduction_band_eV": 8.24}, {"charges": "+3/+2", "above_valence_band_eV": 2.79, "below_conduction_band_eV": 6.68}, {"charges": "+2/+1", "above_valence_band_eV": 5.1, "below_conduction_band_eV": 4.37}, {"charges": "+1/0", "above_valence_band_eV": 6.74, "below_conduction_band_eV": 2.73}, {"charges": "0/-1", "above_valence_band_eV": 8.24, "below_conduction_band_eV": 1.23}, {"charges": "-1/-2", "above_valence_band_eV": 8.82, "below_conduction_band_eV": 0.64}], "formation_energy_with_fermi_level_at_valence_band_top_eV": {"+4": -7.18, "+3": -5.95, "+2": -3.16, "+1": 1.93, "0": 8.67, "-1": 16.91, "-2": 25.73, "-3": 36.13}, "formation_energy_with_fermi_level_in_mid_gap_eV": 6.3, "growth_for_these_energies": {"favours_the_defect": "most", "chemical_potentials_from_elements_at_0_K_eV": {"Ru": 0.0}, "in_equilibrium_with": ["elemental Ru"]}, "unpaired_electrons": {"+4": 2, "+3": 1, "+2": 0, "+1": 1, "0": 2, "-1": 1, "-2": 2}}, "bader_charges": {"method": "Bader's partition of r²SCAN's density in our DFT code, on VASP's structures and spins, in units of e. They are usually much smaller than formal charges.", "by_the_cell's_charge": {"+4": {"guest": 2.23, "nearest_neighbours": [{"element": "F", "count": 6, "mean_charge": -0.68, "in_the_perfect_crystal": -0.9}]}, "+2": {"guest": 1.19, "nearest_neighbours": [{"element": "F", "count": 6, "mean_charge": -0.81, "in_the_perfect_crystal": -0.9}]}, "+1": {"guest": 0.61, "nearest_neighbours": [{"element": "F", "count": 6, "mean_charge": -0.85, "in_the_perfect_crystal": -0.9}]}, "0": {"guest": -0.02, "nearest_neighbours": [{"element": "Mg", "count": 2, "mean_charge": 1.78, "in_the_perfect_crystal": 1.8}, {"element": "F", "count": 6, "mean_charge": -0.88, "in_the_perfect_crystal": -0.9}]}, "−1": {"guest": -0.68, "nearest_neighbours": [{"element": "Mg", "count": 2, "mean_charge": 1.76, "in_the_perfect_crystal": 1.8}, {"element": "F", "count": 2, "mean_charge": -0.86, "in_the_perfect_crystal": -0.9}]}, "−2": {"guest": -1.31, "nearest_neighbours": [{"element": "Mg", "count": 4, "mean_charge": 1.73, "in_the_perfect_crystal": 1.8}, {"element": "F", "count": 5, "mean_charge": -0.91, "in_the_perfect_crystal": -0.9}]}}}, "second_code": {"method": "Our DFT code repeated the stable states in r²SCAN as single points on VASP's structures and spins, with its own PAW files and its own energies of the elements. It then searched each for a lower electronic state, with the spin free and the atoms held. The structures, the band edges, any change in a larger supercell and any hydrogen-like estimate are taken from the first calculation, so those aren't checked.", "levels_above_valence_band": {"(+4/+3)": {"VASP_eV": 1.23, "dft_eV": 1.38, "difference_as_percent_of_the_gap": 1.6}, "(+3/+2)": {"VASP_eV": 2.79, "dft_eV": 2.92, "difference_as_percent_of_the_gap": 1.4}, "(+2/+1)": {"VASP_eV": 5.1, "dft_eV": 5.12, "difference_as_percent_of_the_gap": 0.3}, "(+1/0)": {"VASP_eV": 6.74, "dft_eV": 6.73, "difference_as_percent_of_the_gap": -0.1}, "(0/−1)": {"VASP_eV": 8.24, "dft_eV": 8.29, "difference_as_percent_of_the_gap": 0.5}, "(−1/−2)": {"VASP_eV": 8.82, "dft_eV": 8.82, "difference_as_percent_of_the_gap": -0.1}}, "formation_energy_from_the_elements_in_mid_gap": {"VASP_eV": 6.49, "dft_eV": 6.3, "difference_as_percent": -2.9}, "search_by_charge": {"+4": "It found no state more than 0.05 eV lower.", "+3": "It found no state more than 0.05 eV lower.", "+2": "It found no state more than 0.05 eV lower.", "+1": "It found no state more than 0.05 eV lower.", "0": "It found no state more than 0.05 eV lower.", "−1": "It found no state more than 0.05 eV lower.", "−2": "It found no state more than 0.05 eV lower."}}, "g0w0": {"method": "Our DFT code ran G₀W₀ from r²SCAN, without spin–orbit coupling, on the host's own cell, with a k-mesh of 5×3×3, and on the defect's closed shells, with the supercell's 78 sites and one k-point. A closed shell's quasiparticle gives the level with the atoms held, and our own code corrects that for the cell's size, taking its charge as a point. VASP's energy of the relaxation that follows is added where an electron leaves, and subtracted where one arrives. A level that takes several electrons at once is the mean of its steps. These levels weren't converged in the cell's size or checked against measurements, and a d or f level can depend strongly on the functional from which G₀W₀ starts.", "host's_gap_eV": 12.54, "levels": {"(+3/+2)": {"r²SCAN's_level_as_percent_of_HSE06's_gap": 29, "G₀W₀'s_level_above_its_valence_band_eV": 4.7, "as_percent_of_its_gap": 37, "steps": [{"from_charge": 2, "to_charge": 3, "G₀W₀'s_level_with_the_atoms_held_eV": 2.07, "change_in_a_larger_supercell_eV": -0.12}]}, "(+2/+1)": {"r²SCAN's_level_as_percent_of_HSE06's_gap": 54, "G₀W₀'s_level_above_its_valence_band_eV": 6.56, "as_percent_of_its_gap": 52, "steps": [{"from_charge": 2, "to_charge": 1, "G₀W₀'s_level_with_the_atoms_held_eV": 8.62, "r²SCAN's_relaxation_energy_eV": 2.14, "change_in_a_larger_supercell_eV": 0.08}]}}}}, "HSE06": {"method": {"name": "HSE06 supercell at one k-point, with the atoms relaxed from where r²SCAN left them after a search in PBEsol, and also from where the other hybrid did, and corrected for its size, with r²SCAN's changes of energy in a larger supercell of 192 atoms", "program": "Our DFT code, after the semilocal runs in VASP 6.6.1, with our own scripts for the search, the relaxations and the size correction", "known_error": "As it's run here, against 9 measured levels of interstitials (all in Si or Ge), this method was 0.13 eV off on average, or 12% of the gap (28% at worst), where guessing mid-gap is 26% off. Any that it didn't find in the gap (2) count as at its edge. That missed our pass mark, since it lacked over a fifth of the levels. It gave no value for 1 more. As it's run here, against 33 measured levels of 4d and 5d metals on a site (21 in Si or Ge), this method was 0.12 eV off on average, or 10% of the gap (32% at worst), and mostly too high, where guessing mid-gap is 26% off. Any that it didn't find in the gap (6) count as at its edge. That passed our mark. The tests of the method as it's run here weren't blind: the calculation, and our rules for which values count, were refined after results on those cases had been seen, though nothing was fitted to them."}, "values": {"host_band_gap_eV": 9.47, "stable_charges": [4, 3, 2, 1, 0, -1, -2], "further_charges_may_be_stable": true, "transition_levels": [{"charges": "+4/+3", "above_valence_band_eV": 1.14, "below_conduction_band_eV": 8.33}, {"charges": "+3/+2", "above_valence_band_eV": 2.85, "below_conduction_band_eV": 6.61}, {"charges": "+2/+1", "above_valence_band_eV": 5.19, "below_conduction_band_eV": 4.27}, {"charges": "+1/0", "above_valence_band_eV": 6.91, "below_conduction_band_eV": 2.56}, {"charges": "0/-1", "above_valence_band_eV": 8.37, "below_conduction_band_eV": 1.09}, {"charges": "-1/-2", "above_valence_band_eV": 8.88, "below_conduction_band_eV": 0.59}], "capture_of_a_carrier": {"charge_before": 1, "captures": "hole", "zero_phonon_line_eV": 5.19, "relaxation_energy_eV": 2.39, "mean_phonon_energy_meV": 51, "huang_rhys_factor": 47.4, "classical_barrier_to_nonradiative_capture_eV": 0.82, "emission_peak_if_radiative_eV": 2.8, "emission_width_at_300_K_eV": 0.94}}}, "DD-RSH-CAM": {"method": {"name": "DD-RSH-CAM supercell at one k-point, with the atoms relaxed from where r²SCAN left them after a search in PBEsol, and corrected for its size, with r²SCAN's changes of energy in a larger supercell of 192 atoms", "program": "Our DFT code, after the semilocal runs in VASP 6.6.1, with our own scripts for the search, the relaxations and the size correction", "known_error": "As it's run here, against 9 measured levels of interstitials (all in Si or Ge), this method was 0.23 eV off on average, or 20% of the gap (54% at worst), and mostly too high, where guessing mid-gap is 26% off. Any that it didn't find in the gap (2) count as at its edge. That missed our pass mark, since it lacked over a fifth of the levels. It gave no value for 1 more. As it's run here, against 31 measured levels of 4d and 5d metals on a site (21 in Si or Ge), this method was 0.17 eV off on average, or 13% of the gap (32% at worst), and mostly too high, where guessing mid-gap is 25% off. Any that it didn't find in the gap (6) count as at its edge. That passed our mark. It gave no value for 2 more. The tests of the method as it's run here weren't blind: the calculation, and our rules for which values count, were refined after results on those cases had been seen, though nothing was fitted to them."}, "values": {"host_band_gap_eV": 14.21, "stable_charges": null, "transition_levels": [{"charges": "+5/+4", "above_valence_band_eV": null, "below_conduction_band_eV": null}, {"charges": "+4/+3", "above_valence_band_eV": 3.87, "below_conduction_band_eV": 10.35}, {"charges": "+3/+2", "above_valence_band_eV": 6.29, "below_conduction_band_eV": 7.93}, {"charges": "+2/+1", "above_valence_band_eV": 8.65, "below_conduction_band_eV": 5.57}, {"charges": "+1/0", "above_valence_band_eV": 10.56, "below_conduction_band_eV": 3.66}, {"charges": "0/-2", "above_valence_band_eV": 12.12, "below_conduction_band_eV": 2.09}]}}}, "formation_energy_from_the_elements_in_mid_gap": {"about": "The guest comes from its element at 0 K, and any atom that it replaces returns to its own, so no compound limits their chemical potentials. The Fermi level is in the middle of HSE06's gap, and each method has its own lowest charge there. The elements have r²SCAN's structures and magnetic orders in each method, but for weak moments and moves worth under 0.05 eV, and any change that r²SCAN found in a larger supercell is added in each. Unless it's noted otherwise, the r²SCAN and rev-vdW-DF2 values are VASP's, shifted by our DFT code's difference from it on single points in r²SCAN. The HSE06 value comes from the same code and supercells as its levels, with no dispersion forces. The rev-vdW-DF2 value comes from single points in VASP on r²SCAN's structures and spins, at each charge within 0.5 eV of the lowest in r²SCAN. HSE06's and rev-vdW-DF2's formation energies haven't been checked against measurements. HSE06's value rests on elemental Ru, and a hybrid is poorly suited to a metal with partly filled d bands.", "r²SCAN": {"program": "VASP, shifted towards our DFT code", "charge": 2, "energy_eV": 6.3}, "HSE06": {"program": "our DFT code", "charge": 2, "energy_eV": 5.72, "by_charge_with_fermi_level_at_valence_band_top_eV": {"+4": -7.74, "+3": -6.6, "+2": -3.74, "+1": 1.45, "0": 8.36, "−1": 16.73, "−2": 25.61}}, "rev-vdW-DF2": {"program": "VASP, shifted towards our DFT code", "charge": 2, "energy_eV": 6.82}, "agreement": {"on_the_sign": "they agree", "spread_eV": 1.1, "spread_as_percent_of_the_mean_size": 18}}, "explaining_quantities": {"about": "These are for the first supercell, and the charges that came out stable, except those whose energy is only an estimate. Each functional relaxes from the last one's structure, and stops once it's predicted to gain under 8 meV more (16 in r²SCAN, after its first step), so distances may be a few hundredths of an Å off its own minimum, or still the last one's. One k-point can split bonds that should be equal, by as much as 6% for a soft centre in a narrow gap, and so a splitting of that size doesn't show a real distortion. A guest's move off its site may be false too. Orbitals are Kohn–Sham ones at the supercell's one k-point, which misses the band edges, and count from that functional's own valence-band top with no correction for the cell's charge, so they aren't transition levels. The nearest atoms needn't all be bonded.", "host_band_edges_on_r²SCAN's_structure_with_the_mean_potentials_aligned": {"r²SCAN": {"valence_band_top_eV": 0.0, "conduction_band_bottom_eV": 8.05}, "HSE06": {"valence_band_top_eV": -1.13, "conduction_band_bottom_eV": 8.34}}, "host_static_permittivity_in_r²SCAN_principal_values": [4.6, 5.4, 5.4], "r²SCAN": {"moments_and_shares": "within VASP's atomic spheres", "by_charge": {"+4": {"nearest_atoms_Å": {"F": [1.9, 1.91, 1.93, 1.94, 1.97, 1.97]}, "largest_move_of_a_host_atom_Å": 1.91, "the_cell's_moment_μB": 2, "moment_on_the_guest_μB": 1.63, "highest_filled_orbital": {"eV": 1.1, "percent_on_the_guest": 79}, "lowest_empty_orbital": {"eV": 1.83, "percent_on_the_guest": 80}}, "+2": {"nearest_atoms_Å": {"F": [2.04, 2.05, 2.11, 2.11, 2.11, 2.12]}, "largest_move_of_a_host_atom_Å": 0.41, "the_cell's_moment_μB": 0, "highest_filled_orbital": {"eV": 2.66, "percent_on_the_guest": 90}, "lowest_empty_orbital": {"eV": 5.13, "percent_on_the_guest": 82}}, "+1": {"nearest_atoms_Å": {"F": [2.09, 2.09, 2.19, 2.19, 2.44, 2.44]}, "largest_move_of_a_host_atom_Å": 0.43, "the_cell's_moment_μB": 1, "moment_on_the_guest_μB": 0.89, "highest_filled_orbital": {"eV": 4.43, "percent_on_the_guest": 86}, "lowest_empty_orbital": {"eV": 6.1, "percent_on_the_guest": 84}}, "0": {"nearest_atoms_Å": {"F": [2.14, 2.15, 2.52, 2.52, 2.53, 2.53], "Mg": [2.52, 2.53]}, "largest_move_of_a_host_atom_Å": 0.48, "the_cell's_moment_μB": 2, "moment_on_the_guest_μB": 1.71, "highest_filled_orbital": {"eV": 5.61, "percent_on_the_guest": 94}, "lowest_empty_orbital": {"eV": 7.31, "percent_on_the_guest": 62}}, "-1": {"nearest_atoms_Å": {"F": [2.12, 2.12, 2.63, 2.64], "Mg": [2.48, 2.5]}, "largest_move_of_a_host_atom_Å": 0.64, "the_cell's_moment_μB": 1, "moment_on_the_guest_μB": 0.97, "highest_filled_orbital": {"eV": 6.23, "percent_on_the_guest": 80}, "lowest_empty_orbital": {"eV": 7.67, "percent_on_the_guest": 89}}, "-2": {"nearest_atoms_Å": {"F": [2.32, 2.45, 2.47, 2.78, 2.8], "Mg": [2.47, 2.64, 2.65, 2.71]}, "largest_move_of_a_host_atom_Å": 2.55, "the_cell's_moment_μB": 2, "moment_on_the_guest_μB": 1.83, "highest_filled_orbital": {"eV": 6.34, "percent_on_the_guest": 94}, "lowest_empty_orbital": {"eV": 8.12, "percent_on_the_guest": 86}}}}, "HSE06": {"moments_and_shares": "Hirshfeld's and Voronoi's, in our DFT code", "by_charge": {"+4": {"nearest_atoms_Å": {"F": [1.88, 1.88, 1.91, 1.91, 1.94, 1.95]}, "largest_move_of_a_host_atom_Å": 1.9, "the_cell's_moment_μB": 2, "moment_on_the_guest_μB": 1.59, "highest_filled_orbital": {"eV": 1.08, "percent_on_the_guest": 67}, "lowest_empty_orbital": {"eV": 3.8, "percent_on_the_guest": 72}}, "+2": {"nearest_atoms_Å": {"F": [2.01, 2.02, 2.07, 2.07, 2.07, 2.07]}, "largest_move_of_a_host_atom_Å": 0.41, "the_cell's_moment_μB": 0, "highest_filled_orbital": {"eV": 3.09, "percent_on_the_guest": 78}, "lowest_empty_orbital": {"eV": 7.64, "percent_on_the_guest": 72}}, "+1": {"nearest_atoms_Å": {"F": [2.06, 2.07, 2.16, 2.16, 2.42, 2.42]}, "largest_move_of_a_host_atom_Å": 0.4, "the_cell's_moment_μB": 1, "moment_on_the_guest_μB": 0.84, "highest_filled_orbital": {"eV": 4.86, "percent_on_the_guest": 76}, "lowest_empty_orbital": {"eV": 8.55, "percent_on_the_guest": 70}}, "0": {"nearest_atoms_Å": {"F": [2.12, 2.12, 2.51, 2.51, 2.51, 2.51], "Mg": [2.53, 2.53]}, "largest_move_of_a_host_atom_Å": 0.45, "the_cell's_moment_μB": 2, "moment_on_the_guest_μB": 1.64, "highest_filled_orbital": {"eV": 6.22, "percent_on_the_guest": 68}, "lowest_empty_orbital": {"eV": 9.03, "percent_on_the_guest": 30}}, "-1": {"nearest_atoms_Å": {"F": [2.08, 2.09], "Mg": [2.48, 2.49]}, "largest_move_of_a_host_atom_Å": 0.64, "the_cell's_moment_μB": 1, "moment_on_the_guest_μB": 0.88, "highest_filled_orbital": {"eV": 6.98, "percent_on_the_guest": 60}, "lowest_empty_orbital": {"eV": 9.56, "percent_on_the_guest": 62}}, "-2": {"nearest_atoms_Å": {"F": [2.29, 2.44, 2.46, 2.74, 2.76], "Mg": [2.45, 2.61, 2.62, 2.7]}, "largest_move_of_a_host_atom_Å": 2.54, "the_cell's_moment_μB": 2, "moment_on_the_guest_μB": 1.76, "highest_filled_orbital": {"eV": 6.72, "percent_on_the_guest": 75}, "lowest_empty_orbital": {"eV": 9.87, "percent_on_the_guest": 49}}}}, "DD-RSH-CAM": {"moments_and_shares": "Hirshfeld's and Voronoi's, in our DFT code", "by_charge": {"+5": {"is_settled": false, "nearest_atoms_Å": {"F": [1.81, 1.81, 1.82, 1.82, 1.82, 1.83]}, "largest_move_of_a_host_atom_Å": 1.91, "the_cell's_moment_μB": 3, "moment_on_the_guest_μB": 2.38, "highest_filled_orbital": {"eV": -0.2, "percent_on_the_guest": 0}, "lowest_empty_orbital": {"eV": 7.33, "percent_on_the_guest": 70}}, "+4": {"is_settled": false, "nearest_atoms_Å": {"F": [1.85, 1.85, 1.88, 1.89, 1.91, 1.91]}, "largest_move_of_a_host_atom_Å": 1.93, "the_cell's_moment_μB": 2, "moment_on_the_guest_μB": 1.69, "highest_filled_orbital": {"eV": 1.14, "percent_on_the_guest": 66}, "lowest_empty_orbital": {"eV": 9.19, "percent_on_the_guest": 74}}, "+2": {"is_settled": false, "nearest_atoms_Å": {"F": [2.0, 2.0, 2.06, 2.06, 2.06, 2.06]}, "largest_move_of_a_host_atom_Å": 0.41, "the_cell's_moment_μB": 0, "highest_filled_orbital": {"eV": 3.71, "percent_on_the_guest": 79}, "lowest_empty_orbital": {"eV": 13.66, "percent_on_the_guest": 71}}, "+1": {"is_settled": false, "nearest_atoms_Å": {"F": [2.03, 2.04, 2.17, 2.17, 2.4, 2.4]}, "largest_move_of_a_host_atom_Å": 0.37, "the_cell's_moment_μB": 1, "moment_on_the_guest_μB": 0.87, "highest_filled_orbital": {"eV": 5.79, "percent_on_the_guest": 84}, "lowest_empty_orbital": {"eV": 14.11, "percent_on_the_guest": 22}}, "0": {"is_settled": false, "nearest_atoms_Å": {"F": [2.14, 2.15, 2.47, 2.47, 2.48, 2.48], "Mg": [2.53, 2.53]}, "largest_move_of_a_host_atom_Å": 0.47, "the_cell's_moment_μB": 2, "moment_on_the_guest_μB": 1.73, "highest_filled_orbital": {"eV": 7.78, "percent_on_the_guest": 84}, "lowest_empty_orbital": {"eV": 14.19, "percent_on_the_guest": 18}}, "-2": {"is_settled": false, "nearest_atoms_Å": {"F": [2.28, 2.46, 2.5, 2.72, 2.73], "Mg": [2.46, 2.64, 2.65]}, "largest_move_of_a_host_atom_Å": 2.6, "the_cell's_moment_μB": 2, "moment_on_the_guest_μB": 1.84, "highest_filled_orbital": {"eV": 8.69, "percent_on_the_guest": 32}, "lowest_empty_orbital": {"eV": 14.97, "percent_on_the_guest": 8}}}}}, "structure": {"host": {"relaxed_in": "r²SCAN", "relaxed_by": "our DFT code", "cell": {"a": 4.619, "c": 3.045}, "sites": [["Mg", "2a", 0, 0, 0], ["F", "4f", 0.303, 0.303, 0]], "starting_structure": "a measured one from the Crystallography Open Database"}, "defect_in_r²SCAN": {"supercell_vectors_Å": [[9.239, 0.0, -3.045], [0.0, 4.619, -9.134], [4.619, 9.239, 0.0]], "the_16_nearest_atoms_from_the_guest_by_charge_Å": {"+4": [["F", 1.11, 0.78, 1.34], ["F", -1.1, -0.8, -1.34], ["F", -1.01, 1.64, 0.0], ["F", 1.02, -1.66, 0.0], ["F", -1.1, -0.82, 1.4], ["F", 1.11, 0.8, -1.41], ["Mg", -0.03, 2.6, -1.61], ["Mg", 0.05, 2.61, 1.6], ["Mg", 0.04, -2.62, 1.61], ["Mg", -0.04, -2.64, -1.6], ["F", 0.99, 3.15, -0.02], ["F", -0.98, -3.17, 0.02], ["F", -0.93, 1.52, 2.94], ["F", -0.95, 1.48, -2.97], ["F", 0.94, -1.54, -2.94], ["F", 0.96, -1.5, 2.96]], "+3": [["F", -1.02, 1.7, 0.02], ["F", 1.02, -1.7, -0.02], ["F", -1.12, -0.83, -1.45], ["F", 1.12, 0.83, 1.45], ["F", -1.13, -0.84, 1.45], ["F", 1.13, 0.84, -1.45], ["Mg", 0.04, 2.55, 1.57], ["Mg", -0.04, -2.55, -1.57], ["Mg", -0.03, 2.55, -1.59], ["Mg", 0.03, -2.55, 1.59], ["F", 0.98, 3.19, -0.02], ["F", -0.98, -3.19, 0.02], ["F", -0.96, 1.49, -2.99], ["F", 0.96, -1.5, 2.99], ["F", -0.98, 1.56, 2.98], ["F", 0.98, -1.56, -2.98]], "+2": [["F", 1.19, -1.66, 0.0], ["F", -1.19, 1.67, 0.0], ["F", -1.34, -0.83, -1.4], ["F", 1.33, 0.84, 1.4], ["F", 1.34, 0.84, -1.4], ["F", -1.34, -0.84, 1.41], ["Mg", 2.71, -0.08, 0.0], ["Mg", -2.71, 0.09, 0.01], ["Mg", 0.0, -2.47, -1.59], ["Mg", -0.01, 2.48, 1.59], ["Mg", 0.02, -2.48, 1.58], ["Mg", -0.03, 2.49, -1.58], ["F", -0.92, -3.17, 0.0], ["F", 0.92, 3.18, 0.0], ["F", 0.89, -1.41, -2.99], ["F", 0.89, -1.41, 2.99]], "+1": [["F", -1.2, 1.7, 0.02], ["F", 1.21, -1.71, -0.02], ["F", -1.36, -0.9, -1.46], ["F", 1.37, 0.89, 1.46], ["F", -1.56, -1.02, 1.58], ["F", 1.56, 1.02, -1.58], ["Mg", -2.62, 0.03, 0.05], ["Mg", 2.62, -0.03, -0.05], ["Mg", 0.04, 2.41, -1.57], ["Mg", -0.04, -2.41, 1.57], ["Mg", -0.02, 2.44, 1.57], ["Mg", 0.03, -2.44, -1.57], ["F", -0.91, -3.21, -0.02], ["F", 0.91, 3.2, 0.01], ["F", -0.89, 1.39, -3.0], ["F", 0.89, -1.4, 3.0]], "0": [["F", -1.22, 1.77, -0.03], ["F", 1.22, -1.77, 0.03], ["F", -1.58, -1.09, -1.63], ["Mg", -2.52, -0.04, -0.01], ["F", 1.59, 1.09, 1.63], ["F", -1.58, -1.1, 1.63], ["F", 1.59, 1.1, -1.63], ["Mg", 2.53, 0.04, 0.02], ["Mg", -0.01, -2.38, -1.54], ["Mg", 0.01, 2.38, 1.54], ["Mg", 0.02, 2.39, -1.56], ["Mg", -0.01, -2.39, 1.56], ["F", -0.89, -3.26, 0.0], ["F", 0.9, 3.26, 0.0], ["F", -0.9, 1.38, 3.02], ["F", 0.91, -1.38, -3.02]], "-1": [["F", -1.21, 1.73, 0.01], ["F", 1.22, -1.74, 0.0], ["Mg", -2.48, -0.11, 0.03], ["Mg", 2.49, 0.11, -0.02], ["F", -1.65, -1.18, -1.67], ["F", 1.66, 1.17, 1.69], ["Mg", 0.09, 2.27, -1.53], ["Mg", -0.09, -2.27, 1.55], ["Mg", 0.0, -2.33, -1.53], ["Mg", 0.01, 2.32, 1.55], ["F", 1.85, 1.3, -1.71], ["F", -1.85, -1.31, 1.73], ["F", 0.88, 3.28, 0.02], ["F", -0.87, -3.29, 0.0], ["F", -0.89, 1.37, -3.06], ["F", 0.93, -1.39, -3.05]], "-2": [["F", -1.77, 1.5, 0.02], ["F", -1.29, -1.06, 1.79], ["Mg", 0.51, -2.41, -0.04], ["F", -1.33, -1.07, -1.79], ["Mg", 2.14, 0.38, 1.49], ["Mg", 2.19, 0.35, -1.45], ["Mg", 0.02, 2.71, 0.02], ["F", 0.88, 2.01, 1.71], ["F", 1.0, 2.03, -1.64], ["Mg", -2.5, 0.42, -1.55], ["Mg", -2.53, 0.4, 1.59], ["F", -3.37, -0.47, 0.0], ["F", 1.33, -0.55, -3.12], ["F", 1.3, -0.51, 3.14], ["F", 3.21, 1.34, 0.05], ["Mg", -0.09, -1.88, 3.04]]}}}, "notes": {"on all the methods": ["Charges from +6 to −3 were calculated, in a supercell of 78 atoms whose images lie 9.7 Å apart. There, at one mean-value k-point, away from Γ, VASP relaxed 143 defect structures with PBEsol, and then, with r²SCAN, the best at each charge that the defect held. A relaxation stops, often at its first step in the second functional, once it is predicted to gain under 4 meV more in the first or 8 meV in the second (16 after its first step), and that gain is counted. One that runs out of steps may have up to 50 meV left. The size correction (after Kumagai and Oba) uses a static permittivity of 4.6 to 5.4 by axis. Of the structures in PBEsol, 76 began from random places, at charges of +4, +3, +2, +1, 0, −1 and −2, and one of these came to no usable end. Where PBEsol left other forms near the best there, the lowest few were relaxed in r²SCAN too. Last, 19 in PBEsol began from the best structure of a nearby charge. That stage, with its finds carried to nearby charges, lowered the first supercell's own state by 0.56 eV at −2 and 0.47 eV at −3. Afterwards the best structure was relaxed again in r²SCAN with another net moment: 3 μB at +5. Such starting structures were picked by the spins that a hybrid or a second code had found in a first pass, by close d orbitals, or by the next charge's new spin. That gave a lower state, in the first supercell by 0.55 eV at +5 (from 1 to 3 μB). Its best at +6 was so far from stable in PBEsol that it was taken no further.", "Only its likeliest places and some random ones were calculated, so a lower one may have been missed.", "A guest that takes a host atom's site, and leaves that atom between the others, can count as this defect too, but the search often misses such forms. The values aren't compared with those of the two as separate defects, which may cost less.", "Only the nearest neighbours are listed, so longer bonds may be left out.", "Every value leaves out spin–orbit coupling, which in r²SCAN hardly changes the host's gap.", "The host was relaxed with its symmetry kept. On a coarser k-mesh that both codes took, VASP's gap with the supercell's PAW files differs from our DFT code's in HSE06 by −0.035 eV (−0.4%), and in DD-RSH-CAM by −0.087 eV (−0.6%). The conduction-band bottom is set by our DFT code's gap, so depths below it from VASP's cells would change by as much against VASP's own.", "DD-RSH-CAM's share of exact exchange comes from the electronic permittivity in r²SCAN, and wasn't made self-consistent. Fitted to the screening in the random-phase approximation on r²SCAN's bands, its inverse range is 1.53 Å⁻¹.", "The search can still miss a lower structure. In 91 settled defects of a random sample, twelve further random starting structures at each charge that they held lowered the least energy at some Fermi level by over 0.1 eV in 11, in r²SCAN's first supercell. The median of those falls was 0.4 eV (17% of the gap), and the largest 1.9 eV. Counting unstable charges too, 27 of 424 states fell by over 0.1 eV. This record's values include no such further random structures.", "At a charge of −3, the stage with random starts replaced the search's earlier state, for a gain of under 0.5 eV. That earlier state didn't go on to any larger supercell or hybrid, where it could be the lower. ", "To scale any error here, 0.1 eV is 1.1% of this crystal's gap in HSE06. The tests and other runs of ours that the methods' notes cite mostly used earlier builds of the programs."], "on r²SCAN": ["Aligned by the mean electrostatic potential, HSE06's valence-band top lies 1.13 eV below r²SCAN's, and its conduction-band bottom 0.29 eV above r²SCAN's, whose gap is 8.05 eV with the supercell's settings. Unless it is said below, a deep level stays put while those edges move, so its depth changes by that edge's shift.", "With r²SCAN, VASP also relaxed the states that are stable or nearly so in a larger supercell, of 192 atoms whose images lie 13.1 Å apart, and corrected them likewise. That changed their energies by −0.36 eV at +4, +0.01 eV at +3, −0.10 eV at +2, −0.03 eV at +1, −0.03 eV at 0, −0.07 eV at −1 and −0.09 eV at −2. The results include those changes, while the structures and the relaxation that follows a capture are the first cell's. Any other charge takes the change of the nearest one that was repeated. Counting from the valence-band top, the first cell alone gave (+4/+3) at 0.86 eV; (+3/+2) at 2.90 eV; (+2/+1) at 5.02 eV; (+1/0) at 6.74 eV; (0/−1) at 8.28 eV; (−1/−2) at 8.85 eV. A still larger cell might move (+4/+3), (+3/+2) and the formation energy by up to as much again, either way.", "At a charge of +2, it has 6 F at 2.04 to 2.12 Å. At a charge of +1, with one unpaired electron and 90% of the atoms' spin on one Ru, it has 6 F at 2.09 to 2.44 Å. At a charge of 0, with two unpaired electrons and 90% of the atoms' spin on one Ru, it has 6 F at 2.14 to 2.53 Å and 2 Mg at 2.53 Å.", "At a charge of +1 the defect can capture a hole from the valence-band top, which frees 5.10 eV. Of that relaxation, 0.64 eV is the correction for the cell's size, mostly for the ions' polarisation beyond it. The motion and its forces are only those within the cell. By the forces that set off that motion, the phonons' mean energy is 50 meV, and so the Huang–Rhys factor is 49. That makes the band 0.82 eV wide at half its height in the cold, and 0.95 eV at 300 K. The two states' parabolas cross 0.71 eV up, which is the classical barrier to capture without light. Any error in HSE06's gap passes into these energies. Stiff modes rule the phonons' mean energy, so the Huang–Rhys factor is a lower bound. This isn't the light of a transition within Ru's own d or f shells, which wasn't calculated. The hole is taken from its band's edge, though by this method it first traps itself in this crystal, by 1.42 eV, which would lower the zero-phonon line by as much. In our tests of an earlier version of this method in GaN, emission peaks were 0.15 to 0.9 eV too low, or 4 to 26% of its gap.", "At a charge of +6 at least one starting structure didn't settle, or moved atoms too far out for this cell, and is left out. Where Ru has a partly filled d or f shell, its levels are less sure, since r²SCAN misplaces such a shell. The search stops at a charge of −3, though the defect may have room for more electrons. So a level may be missing, and the formation energy too high where the Fermi level is high. Runs beyond it were made, but some didn't settle or moved atoms too far out for this cell.", "At a charge of +5 the atoms that have moved form a chain of bonds from the defect to its own image, and that structure has no energy from a larger supercell. In r²SCAN, 58 other states with such a chain rose in one by a median of 0.4 eV (6% of the gap) more than is usual for their crystal and charge, so the energy and levels at that charge aren't settled.", "These numbers aren't settled, and are only for information. With the Fermi level at the valence-band top, the formation energy came out at −5.99 eV at a charge of +5.", "The size correction reaches 6.7 eV in the first supercell, so the energy at a charge of +4, +3, +2 and −3 is less sure. By this method, the last hole at a charge of +4 is bound hardly more deeply, if at all, than one that traps itself in the perfect crystal, which gains 1.42 eV with its self-interaction avoided. So it may belong or pass to the host, and that charge may not be stable. Its structure at a charge of −1 and −2 isn't described here, and may differ by bonds that are broken or made. HSE06 often makes so wide a gap too narrow, by a few tenths of an eV or, in the widest, by over 2 eV, so levels may lie further from one edge or both than is given, and one just inside the true gap may be missed. The edges' error also passes into the formation energies of charged states, and of those with a shallow or localised carrier.", "The chemical potentials rest on energies at 0 K in r²SCAN, by our DFT code, of the elements, the host and any competing phases, each relaxed within its symmetry and searched for lower magnetic states in small cells. Those phases were picked from lists of known and predicted crystals by earlier calculations and learned potentials' estimates, so one may have been missed. Unmeasured cells that seem to be only the host with a little of the guest weren't counted."], "on HSE06": ["Our DFT code then relaxed the perfect cell and twelve of the defect's structures in HSE06, on the same lattice. The perfect cell's atoms hardly moved. The valence-band top and the gap of 9.47 eV are HSE06's by our DFT code for the crystal's own cell, whose atoms were relaxed likewise, but on a k-mesh and with its symmetry kept. That hardly changed the gap.", "At each structure's end our DFT code searched for a lower electronic state, with the net spin free. The atoms were held in that search, so it can miss a state that is lower only once they have moved. For the states that count it found none more than 0.03 eV lower.", "At a charge of −3 the defect was also relaxed from the structure and spin that it has in DD-RSH-CAM, which gave no clearly lower state that it holds tightly.", "With r²SCAN, VASP also relaxed the states that are stable or nearly so in a larger supercell, of 192 atoms whose images lie 13.1 Å apart, and corrected them likewise. That changed their energies by −0.36 eV at +4, +0.01 eV at +3, −0.10 eV at +2, −0.03 eV at +1, −0.03 eV at 0, −0.07 eV at −1 and −0.09 eV at −2. HSE06 wasn't run in that cell, and its energies at those charges are given the same changes. A still larger cell might move a level by up to as much again, either way. Any other charge takes the change of the nearest one that was repeated.", "As the Fermi level rises through the gap, the defect's charge goes from +4 to +3, then +2, then +1, then 0, then −1, then −2. (+4/+3) lies 1.14 eV above the valence-band top and 8.33 eV below the conduction-band bottom. (+3/+2) lies 2.85 eV above the valence-band top and 6.61 eV below the conduction-band bottom. (+2/+1) lies 5.19 eV above the valence-band top and 4.27 eV below the conduction-band bottom. (+1/0) lies 6.91 eV above the valence-band top and 2.56 eV below the conduction-band bottom. (0/−1) lies 8.37 eV above the valence-band top and 1.09 eV below the conduction-band bottom. (−1/−2) lies 8.88 eV above the valence-band top and 0.59 eV below the conduction-band bottom.", "Counting from the valence-band top, the study from r²SCAN's energies, in the same gap, has (+4/+3) at 1.23 eV; (+3/+2) at 2.79 eV; (+2/+1) at 5.10 eV; (+1/0) at 6.74 eV; (0/−1) at 8.24 eV; (−1/−2) at 8.83 eV.", "At a charge of +1, with one unpaired electron and 85% of the atoms' spin on one Ru, it has 6 F at 2.06 to 2.42 Å. At a charge of +4, with two unpaired electrons and 80% of the atoms' spin on one Ru, it has 6 F at 1.88 to 1.95 Å, and 2 Mg atoms have moved 1.9 Å away from it. At a charge of 0, with two unpaired electrons and 82% of the atoms' spin on one Ru, it has 6 F at 2.12 to 2.51 Å and 2 Mg at 2.53 Å.", "The defect's own relaxation in HSE06 gained 0.06 eV at +5, 0.05 eV at +4, 0.02 eV at +3, 0.06 eV at +2, 0.03 eV at +1, 0.02 eV at 0, 0.03 eV at −1, 0.02 eV at −2 and 0.04 eV at −3.", "At a charge of +1 the defect can capture a hole from the valence-band top, which frees 5.19 eV. The atoms then move, by 2.8 amu^½ Å in mass-weighted distance, and give 2.39 eV to phonons, so the emission peaks at 2.80 eV. Of that relaxation, 0.65 eV is the correction for the cell's size, mostly for the ions' polarisation beyond it. The motion and its forces are only those within the cell. By the forces that set off that motion, the phonons' mean energy is 51 meV, and so the Huang–Rhys factor is 47. That makes the band 0.82 eV wide at half its height in the cold, and 0.94 eV at 300 K. The two states' parabolas cross 0.82 eV up, which is the classical barrier to capture without light. Any error in HSE06's gap passes into these energies. Stiff modes rule the phonons' mean energy, so the Huang–Rhys factor is a lower bound. This isn't the light of a transition within Ru's own d or f shells, which wasn't calculated. This hybrid's light, as it's calculated here, wasn't checked against measurement.", "At a charge of +6 at least one starting structure didn't settle, or moved atoms too far out for this cell, and is left out. Where Ru has a partly filled d or f shell, its levels are less sure, since its starting structures and spins come from semilocal functionals, and a hybrid too can misplace such a shell. The search stops at a charge of −3, though the defect may have room for more electrons. So a level may be missing where the Fermi level is high. Runs beyond it were made, but some didn't settle or moved atoms too far out for this cell.", "In the study in r²SCAN, the last hole at a charge of +4 is bound hardly more deeply, if at all, than one that traps itself in the perfect crystal, which gains 1.42 eV with its self-interaction avoided. So it may belong or pass to the host, and that charge may not be stable. HSE06 often makes so wide a gap too narrow, by a few tenths of an eV or, in the widest, by over 2 eV, so levels may lie further from one edge or both than is given, and one just inside the true gap may be missed."], "on DD-RSH-CAM": ["Our DFT code then relaxed the perfect cell and eleven of the defect's structures in DD-RSH-CAM, on the same lattice. The perfect cell's atoms moved by up to 0.01 Å, which gained 0.03 eV, and the defect's structures were given the same moves beforehand. The valence-band top and the gap of 14.21 eV are DD-RSH-CAM's by our DFT code for the crystal's own cell, whose atoms were relaxed likewise, but on a k-mesh and with its symmetry kept. That widened the gap by 0.01 eV. DD-RSH-CAM's share of exact exchange falls from 100% at short range to 51% at long range, which is the inverse of the crystal's electronic permittivity, and is half way between at 0.3 Å.", "At a charge of +5 the atoms that have moved form a chain of bonds from the defect to its own image, and that structure has no energy from a larger supercell. In r²SCAN, 58 other states with such a chain rose in one by a median of 0.4 eV (6% of the gap) more than is usual for their crystal and charge, so the energy and levels at that charge aren't settled.", "At each structure's end our DFT code searched for a lower electronic state, with the net spin free. The atoms were held in that search, so it can miss a state that is lower only once they have moved. For the states that count it found none more than 0.03 eV lower.", "With r²SCAN, VASP also relaxed the states that are stable or nearly so in a larger supercell, of 192 atoms whose images lie 13.1 Å apart, and corrected them likewise. That changed their energies by −0.36 eV at +4, +0.01 eV at +3, −0.10 eV at +2, −0.03 eV at +1, −0.03 eV at 0, −0.07 eV at −1 and −0.09 eV at −2. DD-RSH-CAM wasn't run in that cell, and its energies at those charges are given the same changes. A still larger cell might move a level by up to as much again, either way. Any other charge takes the change of the nearest one that was repeated.", "It takes more than one electron at once (negative U), and there the charge −1 lies 0.28 eV higher.", "Counting from the valence-band top, the study from r²SCAN's energies, in HSE06's gap of 9.5 eV, has (+4/+3) at 1.23 eV; (+3/+2) at 2.79 eV; (+2/+1) at 5.10 eV; (+1/0) at 6.74 eV; (0/−1) at 8.24 eV; (−1/−2) at 8.83 eV. That puts (+4/+3) 8.24 eV, (+3/+2) 6.68 eV, (+2/+1) 4.37 eV, (+1/0) 2.73 eV, (0/−1) 1.23 eV and (−1/−2) 0.64 eV below HSE06's conduction-band bottom.", "At a charge of +2, it has 6 F at 2.00 to 2.06 Å. At a charge of +1, with one unpaired electron and 87% of the atoms' spin on one Ru, it has 6 F at 2.03 to 2.40 Å. At a charge of +4, with two unpaired electrons and 84% of the atoms' spin on one Ru, it has 6 F at 1.85 to 1.91 Å, and 2 Mg atoms have moved 1.9 Å away from it. At a charge of 0, with two unpaired electrons and 87% of the atoms' spin on one Ru, it has 6 F at 2.14 to 2.48 Å and 2 Mg at 2.53 Å.", "The defect's own relaxation in DD-RSH-CAM gained 0.58 eV at +5, 0.41 eV at +4, 0.26 eV at +3, 0.20 eV at +2, 0.11 eV at +1, 0.08 eV at 0, 0.12 eV at −1, 0.10 eV at −2 and 0.20 eV at −3.", "Of that relaxation, 0.18 eV is the correction for the cell's size, mostly for the ions' polarisation beyond it. The motion and its forces are only those within the cell. An atom moves by 1.5 Å or more, even to the nearest copy of the final structure. Any error in DD-RSH-CAM's gap passes into these energies. So this capture's relaxation probably includes a step from one well to another, which one pair of parabolas doesn't describe, and no phonon energy, Huang–Rhys factor, barrier or width is given. This isn't the light of a transition within Ru's own d or f shells, which wasn't calculated. This hybrid's light, as it's calculated here, wasn't checked against measurement.", "At a charge of +6 at least one starting structure didn't settle, or moved atoms too far out for this cell, and is left out. Where Ru has a partly filled d or f shell, its levels are less sure, since its starting structures and spins come from semilocal functionals, and a hybrid too can misplace such a shell. At a charge of +5 the correction for the cell's size is 9.2 eV. It takes the charge as a point, and hasn't been tested here at so high a charge, so what rests on that state is less sure than usual. The search stops at a charge of −3, though the defect may have room for more electrons. So a level may be missing where the Fermi level is high. Runs beyond it were made, but some didn't settle or moved atoms too far out for this cell.", "In the study in r²SCAN, the last hole at a charge of +4 is bound hardly more deeply, if at all, than one that traps itself in the perfect crystal, which gains 1.42 eV with its self-interaction avoided. So it may belong or pass to the host, and that charge may not be stable. In our tests on seven alkali halides, DD-RSH-CAM's gap was within 0.45 eV of the measured one in five, and 0.8 and 1.3 eV too wide in the two fluorides. So this gap may be too wide, and levels may lie nearer one edge or both than is given."]}, "run_times": ["HSE06 single point, with a search for lower states, in our DFT code, 2 runs (78 to 79 atoms): 139 to 225 s each on 8 vCPUs (AMD EPYC).", "HSE06 relaxation, with a search for lower states, in our DFT code, 13 runs (78 to 79 atoms): 119 to 2,253 s each on 8 vCPUs (AMD EPYC, Intel Xeon).", "HSE06 band edges of the host in our DFT code (6 atoms): 5 s on 16 vCPUs (AMD EPYC).", "HSE06 relaxation of the host's own cell in our DFT code (6 atoms): 10 s on 8 vCPUs (AMD EPYC).", "HSE06 band edges of the host in our DFT code (6 atoms): 11 s on 8 vCPUs (AMD EPYC).", "DD-RSH-CAM single point, with a search for lower states, in our DFT code, 2 runs (78 to 79 atoms): 215 to 546 s each on 8 vCPUs (AMD EPYC).", "DD-RSH-CAM relaxation, with a search for lower states, in our DFT code, 12 runs (78 to 79 atoms): 270 to 5,324 s each on 8 vCPUs (AMD EPYC, Intel Xeon).", "DD-RSH-CAM band edges of the host in our DFT code (6 atoms): 10 s on 16 vCPUs (AMD EPYC).", "DD-RSH-CAM relaxation of the host's own cell in our DFT code (6 atoms): 80 s on 8 vCPUs (Intel Xeon).", "DD-RSH-CAM band edges of the host in our DFT code (6 atoms): 14 s on 8 vCPUs (AMD EPYC).", "HSE06 single point of a reference in our DFT code (2 atoms): 45 s on 8 vCPUs (AMD EPYC).", "r²SCAN single point, with a search for lower states, in our DFT code, 8 runs (78 to 79 atoms): 30 to 143 s each on 8 vCPUs (AMD EPYC, Intel Xeon).", "r²SCAN single point of a reference in our DFT code (2 atoms): 9 s on 8 vCPUs (Intel Xeon).", "G₀W₀ of the host in our DFT code (6 atoms): 6 s on 16 vCPUs (AMD EPYC).", "G₀W₀ of a doped supercell in our DFT code (79 atoms): 59 s on 16 vCPUs (AMD EPYC)."]}